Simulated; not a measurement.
{"formula": "Li2PdO2", "space_group": "Immm", "property": "point defect", "of": {"defect": "Fe on Li's site"}, "method": {"name": "r²SCAN supercell at one k-point, searched from several starting structures in PBEsol, corrected for its size, and set against HSE06's band edges", "program": "VASP 6.6.1, with our DFT code for the band edges and the permittivity, and pydefect 0.10.1 for the correction", "known_error": "Twenty-nine levels of Ti to Cu, nearly all in tetrahedral semiconductors, were 0.2 eV from measured ones on average, but both in gaps of over 3.5 eV were 0.8 too high; formation energies were 0.5 eV off for Schottky and Frenkel pairs, nearly all in halides, and a like calculation of neutral oxygen vacancies was 0.8 eV off."}, "notes": ["Charges from +3 to −1 were calculated, in a supercell of 80 atoms whose images lie 9.6 Å apart. There, at one mean-value k-point, away from Γ, VASP relaxed 26 defect structures with PBEsol, and then, with r²SCAN, the best at each charge that the defect held. A relaxation stops, often at its first step in the second functional, once it is predicted to gain under 4 meV more in the first or 8 meV in the second, and that gain is counted. One that runs out of steps may have up to 50 meV left. The size correction (after Kumagai and Oba) uses a static permittivity of 5.7 to 14.4 by axis.", "Only the nearest neighbours are listed, so longer bonds may be left out.", "The remaining notes are on the crystal's structure and ground state.", "In our tests on compounds of Rh, Ir, Pd, Pt or Au with oxygen or a halogen, the gap in r²SCAN was typically 30 to 50% narrower than HSE06's, which may itself be too wide."], "caution": "Some of these results are doubtful; see the notes after them.", "structure": {"cell": {"a": 2.991, "b": 3.743, "c": 9.203}, "sites": [["Li", "4i", 0, 0, 0.2992], ["Pd", "2a", 0, 0, 0], ["O", "4j", 0.5, 0, 0.1509]], "relaxed_in": "r²SCAN", "starting_structure": "a measured one from the Crystallography Open Database"}, "values": {"stable_charges": null, "transition_levels": null, "formation_energy_with_fermi_level_at_valence_band_top_eV": null, "formation_energy_with_fermi_level_in_mid_gap_eV": null}, "ground_state": {"method": "r²SCAN", "program": "our DFT code", "energy_above_hull_meV_per_atom": 0, "magnetic_order": "none"}, "notes_on_the_results": {"notes": ["The band edges are HSE06's, by our DFT code, 3.2 eV apart. Aligned by the mean electrostatic potential, HSE06's valence-band top lies 0.96 eV below r²SCAN's, and its conduction-band bottom 0.66 eV above r²SCAN's, whose gap is 1.57 eV with the supercell's settings. Unless it is said below, a deep level stays put while those edges move, so its depth changes by that edge's shift.", "The defect's levels aren't settled, since at a charge of +3 a run didn't finish or didn't settle.", "The study goes on without counting those runs of the defect, so none of the numbers below is settled. As the Fermi level rises through the gap, the defect's charge goes from +2 to +1, then 0. (+2/+1) lies 0.91 eV above the valence-band top and 2.29 eV below the conduction-band bottom. (+1/0) lies 2.88 eV above the valence-band top and 0.32 eV below the conduction-band bottom. At a charge of 0 the electron has a wide orbital made of the band's own states, so that electron's energy is counted from the conduction-band bottom, and moves with it from r²SCAN to HSE06. But one of the defect's orbitals is on the border between those that move with their band edge and those that don't, which leaves its donor level (between 0.32 and 0.98 eV below the conduction-band bottom) unsettled.", "At a charge of +1, with four unpaired electrons and 87% of the atoms' spin on one Fe, it has 4 O at 1.91 to 2.19 Å, where Li had 4 O at 1.93 to 2.02 Å, and lies 0.3 Å off the site. At a charge of 0, with three unpaired electrons and 82% of the atoms' spin on one Fe, it has 4 O at 1.91 to 2.23 Å, where Li had 4 O at 1.93 to 2.02 Å, and lies 0.4 Å off the site. At a charge of +2, with five unpaired electrons and 79% of the atoms' spin on one Fe, it has 4 O at 1.89 to 1.95 Å, where Li had 4 O at 1.93 to 2.02 Å.", "Formation energy, not settled: 2.45 eV with the Fermi level in mid-gap (−0.06 eV at the valence-band top and 3.74 eV at the conduction-band bottom), under the conditions of growth that favour the defect most, with chemical potentials, counted from the elements at 0 K, of −2.55 eV for Fe and −2.36 eV for Li, in equilibrium with elemental Pd and solid Li₂FeO₃ from the Materials Project. Where the energy is below zero, the defect would form until it had moved the Fermi level.", "At a charge of +2 the defect can capture an electron from the conduction-band bottom, which frees 2.29 eV. Its luminescence isn't settled, since its levels aren't, so these numbers are only for information. The atoms then move, by 2.3 amu^½ Å in mass-weighted distance, and give 0.63 eV to phonons, so the emission peaks at 1.66 eV. Of that relaxation, 0.22 eV is the correction for the cell's size, mostly for the ions' polarisation beyond it. The motion and its forces are only those within the cell. By the forces that set off that motion, the phonons' mean energy is 47 meV, and so the Huang–Rhys factor is 13. That makes the band 0.41 eV wide at half its height in the cold, and 0.48 eV at 300 K. The two states' parabolas cross 1.1 eV up, which is the classical barrier to capture without light. Any error in HSE06's gap passes into these energies.", "At a charge of +3 at least one starting structure didn't settle, or rearranged the whole cell, and is left out. Where Fe has a partly filled d or f shell, its levels are less sure, since r²SCAN misplaces such a shell. The spin isn't settled, since with five unpaired electrons the charge of 0 lies only about 0.11 eV higher than with three. This method has missed carriers that trap themselves on low-spin Co in its oxides, so it may miss one on Pd here, and a level near a band edge may in truth be deeper."]}, "run_times": {"this_property": ["Our DFT code, r²SCAN single point (5 atoms, 200 k-points): 5 s on 4 vCPUs (AMD EPYC).", "Our DFT code, HSE06 single point with band energies (5 atoms, 243 k-points, bands at 6 k-points): 20 s on 16 vCPUs (AMD EPYC).", "Our DFT code, r²SCAN single point with band energies (5 atoms, 384 k-points, bands at 4 k-points): 7 s on 4 vCPUs (AMD EPYC).", "Our DFT code, r²SCAN DFPT Γ-point phonons, permittivity and Born charges with their ground state (5 atoms, 320 k-points, further k-points of its own for the field's response): 16 s on 16 vCPUs (AMD EPYC).", "pydefect, finite-size charge corrections, 29 runs: 2 to 4 s each on 4 vCPUs, summing to 76 s.", "Its runs, timed or not, include those on the perfect crystal, and any on an element, but not those behind its hull of competing phases."]}}